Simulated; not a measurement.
{"formula": "AsCl5", "space_group": "Pmmn", "property": "band gap", "method": {"name": "HSE06, without phonons or spin–orbit coupling, but for the values that name the coupling", "program": "dft", "known_error": ""}, "notes": ["Coordinates of k are in the reciprocal axes of the conventional cell.", "The remaining notes are on the crystal's structure and ground state.", "A real form can lie above another if it is made at high pressure or temperature. DFT can also misrank two forms, as r²SCAN puts rutile above anatase, and hcp Co above bcc."], "structure": {"origin_choice": 2, "cell": {"a": 7.006, "b": 7.59, "c": 6.176}, "sites": [["As", "2a", 0.25, 0.25, 0.167], ["Cl", "2a", 0.25, 0.25, 0.8197], ["Cl", "4e", 0.25, 0.5452, 0.1657], ["Cl", "4f", 0.5122, 0.25, 0.3486]], "relaxed_in": "r²SCAN+rVV10", "starting_structure": "a measured one from the Crystallography Open Database"}, "values": {"band_gap_eV": 2.58, "gap_type": "direct", "valence_top_at": "zone-boundary point k = (0, 0, 0.5)", "conduction_bottom_at": "zone-boundary point k = (0, 0, 0.5)", "least_direct_gap_eV": 2.58, "band_gap_with_spin_orbit_eV": 2.56}, "ground_state": {"method": "r²SCAN+rVV10", "program": "dft", "energy_above_hull_meV_per_atom": 20, "band_gap_eV": 1.58, "magnetic_order": "none"}, "notes_on_the_results": {"notes": ["The gap with spin–orbit coupling is HSE06's, less the 0.02 eV that the coupling takes from the gap in r²SCAN on this structure.", "The remaining notes are on the crystal's structure and ground state.", "Another structure of this formula, one built by analogy with a form of PCl₅, in space group P4/n, made of separate AsCl₄ and AsCl₆ groups, lies 6 meV per atom below the crystal."]}, "run_times": {"this_property": ["HSE06 single point with band energies (12 atoms, 36 k-points, bands at 6 k-points): 18 s on 16 vCPUs (AMD EPYC).", "r²SCAN single point, 2 runs (12 atoms): 9 s (36 k-points) and 17 s (120 k-points) on 4 vCPUs (AMD EPYC).", "r²SCAN single point with band energies (12 atoms, 36 k-points, bands at 55 k-points): 7 s on 16 vCPUs (AMD EPYC).", "r²SCAN single point with band energies (12 atoms, 36 k-points, bands at 13 k-points): 9 s on 4 vCPUs (AMD EPYC).", "r²SCAN+SOC single point with band energies (12 atoms, 36 k-points, with a search for the band edges over many further k-points): 10 s on 16 vCPUs (AMD EPYC).", "Together these used 12 vCPU-minutes.", "Of these, the runs added for a study of the band edges with spin–orbit coupling (methods run: r²SCAN, r²SCAN+SOC) used 6.9 vCPU-minutes.", "A calculation may also rest on runs that weren't added for it."]}}